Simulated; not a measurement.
{"formula": "C2H12N6O6S2Zn", "space_group": "Fdd2", "property": "surface energy and band edges", "of": {"face": "(1 0 0)", "termination": "H (out of ZnH2), with HN (out of H3N) at 0.70 Å, H at 0.92 Å, S (out of CNSO) at 1.38 Å, CNO (out of CNSO) at 1.57 Å, O at 1.79 Å, 2 H (out of H3N) at 2.36 Å, NO at 2.51 Å, H at 2.79 Å, ZnH (out of ZnH2) at 2.97 Å and H at 3.16 Å beneath it as cut"}, "method": {"name": "r²SCAN+rVV10 on a slab", "program": "dft"}, "notes": ["The cut isn't flat, but goes round some atoms.", "The cut breaks 2.0 Zn–O (1.95 Å) bonds per nm², besides 7.9 H···O (1.87 to 2.10 Å) hydrogen bonds, for the two new faces together.", "The slab is bare and stoichiometric. A learned potential (PET-OMat) chose its cut and starting positions, from which r²SCAN+rVV10 relaxed it.", "The remaining notes are on the crystal's structure and ground state.", "The gap in r²SCAN+rVV10 is typically 20 to 30% too narrow, by our tests."], "caution": "Some of these results are doubtful; see the notes after them.", "structure": {"cell": {"a": 11.853, "b": 14.313, "c": 14.194}, "sites": [["Zn", "8a", 0, 0, 0.0019], ["C", "16b", 0.118, 0.1147, 0.5629], ["O", "16b", 0.0379, 0.0932, 0.0964], ["O", "16b", 0.0998, 0.2247, 0.0009], ["O", "16b", 0.1195, 0.2272, 0.1717], ["N", "16b", 0.0405, 0.1144, 0.6307], ["N", "16b", 0.0554, 0.2966, 0.8103], ["N", "16b", 0.1195, 0.1822, 0.4987], ["H", "16b", 0.0156, 0.3325, 0.1366], ["H", "16b", -0.0013, 0.2928, 0.7569], ["H", "16b", 0.0511, 0.0695, 0.6851], ["H", "16b", 0.0608, 0.2444, 0.858], ["H", "16b", 0.0531, 0.227, 0.4962], ["H", "16b", 0.076, 0.4277, 0.6938], ["S", "16b", 0.115, 0.4142, 0.332]], "relaxed_in": "r²SCAN+rVV10", "starting_structure": "a measured one from the Crystallography Open Database", "slab": {"atoms": 116, "thickness_A": 11.9, "surface_cell": {"a": 10.08, "b": 10.08, "gamma": 90.5}}}, "values": {"surface_energy_J_per_m2": null, "ionisation_energy_eV": null, "electron_affinity_eV": null}, "ground_state": {"method": "r²SCAN+rVV10", "program": "dft", "energy_above_hull_meV_per_atom": 83, "magnetic_order": "none"}, "notes_on_the_results": {"notes": ["More than 3.5 Å below the face, neighbouring atoms move 1.5 Å against each other as the slab relaxes, so it may no longer be a piece of this crystal. So its figures are unreliable, and none is given as a value."], "on_the_method": {"known_error": "None applies, since it gives no value."}}, "run_times": {"this_property": ["The learned potential PET-OMat, first guess at the structure, which DFT may not use (58 atoms): 21 s on 4 vCPUs (AMD EPYC).", "The learned potential PET-OMat, screening and relaxations of candidate slabs, 6 runs: from 6 s (at most 128 atoms) to 17 min (at most 200 atoms, 6 faces) on 16 vCPUs (AMD EPYC), summing to 54 min.", "r²SCAN+rVV10 relaxation in a fixed cell, 5 runs (4 k-points, cell with vacuum): from 76 s (116 atoms, 9 steps) to 7.6 min (116 atoms, 21 steps) on 16 vCPUs, summing to 21 min.", "r²SCAN+rVV10 single point, 18 runs: from 13 s (58 atoms, 20 k-points) to 17 min (174 atoms, 36 k-points, cell with vacuum) on 16 vCPUs, summing to 53 min.", "r²SCAN+rVV10 single point with band energies, 3 runs: from 20 s (58 atoms, 16 k-points, bands at 1 k-point) to 5.2 min (174 atoms, 9 k-points, bands at 14 k-points, cell with vacuum) on 16 vCPUs (Intel Xeon), summing to 7.5 min.", "r²SCAN+rVV10 single point with band energies (58 atoms, 2×2×2 k-mesh, bands at 1 k-point): 22 s on 4 vCPUs (Intel Xeon).", "HSE06 single point with band energies (58 atoms, 2×2×2 k-mesh, bands at 1 k-point): 42 s on 16 vCPUs (AMD EPYC).", "HSE06 single point (116 atoms, 4 k-points, cell with vacuum): 85 s on 16 vCPUs (AMD EPYC).", "Together these used 37 vCPU-hours.", "These runs were for 6 cuts of its faces together."]}}